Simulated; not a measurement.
{"formula": "Ca2InMoO6", "space_group": "P2_1/c", "property": "magnetic ground state among collinear orders", "method": {"name": "r²SCAN+U (U = 2.7 eV on Mo)", "program": "dft", "known_error": "On oxides and halides with a U in our tests, it told rightly whether a magnet has a net moment or is an antiferromagnet in 158 of 184, missed measured ordered moments by 0.3 μB on average, and gave an order to 10 of 11 that really have none. Its competing phases and elements may have used one too. Put on one zero, their energies agreed within 0.13 meV per atom in nine of ten, but about one magnetic run in fifty ended in another state."}, "notes": ["The moments are spins alone, and a site's is that within a sphere whose radius is about 0.4 of its atom's shortest bond. That holds only a third to three quarters of a 4d or 5d ion's spin.", "The gap in r²SCAN+U may be too narrow, but a U on Mo or W can also open a gap in a crystal that is really a metal.", "A U can give moments to a compound with one d electron that really has none, as it does the metal SrVO₃, and VO₂, whose ions really pair."], "caution": "Some of these results are doubtful; see the notes after them.", "structure": {"cell": {"a": 5.47, "b": 5.721, "c": 9.57, "beta": 124.32}, "sites": [["Ca", "4e", 0.2618, 0.057, 0.7499], ["In", "2a", 0, 0, 0], ["Mo", "2d", 0.5, 0, 0.5], ["O", "4e", 0.153, 0.0456, 0.2594], ["O", "4e", 0.2643, 0.6828, 0.0483], ["O", "4e", 0.3746, 0.2083, 0.0614]], "relaxed_in": "r²SCAN+U (U = 2.7 eV on Mo)", "starting_structure": "a calculated one from the Alexandria database"}, "values": {"magnetic_order": "antiferromagnetic", "kind_of_order_is_decided_in_this_method": true, "net_moment_μB_per_formula_unit": 0.0, "site_moments_μB": {"Mo": [0.53, -0.53]}, "list_of_orders": [{"order": "the ground state's order (spins opposed in all of the Mo–Mo pairs at 5.47 Å, none at 5.57 Å, all at 5.61 Å and none at 5.72 Å)", "energy_meV_per_magnetic_atom": -1.4}, {"order": "spins opposed in none of the Mo–Mo pairs at 5.47 Å, all at 5.57 Å, all at 5.61 Å and none at 5.72 Å", "energy_meV_per_magnetic_atom": -0.6}, {"order": "spins opposed in none of the Mo–Mo pairs at 5.47 Å, half at 5.57 Å, half at 5.61 Å and none at 5.72 Å", "energy_meV_per_magnetic_atom": -0.2}, {"order": "spins opposed in all of the Mo–Mo pairs at 5.47 Å, half at 5.57 Å, half at 5.61 Å and none at 5.72 Å", "energy_meV_per_magnetic_atom": -0.1}, {"order": "parallel spins", "energy_meV_per_magnetic_atom": 0}]}, "ground_state": {"method": "r²SCAN+U", "program": "dft", "energy_above_hull_meV_per_atom": 20}, "notes_on_the_results": {"notes": ["By their coarse meshes of k-points, the list's energies can be several meV off.", "Spins are opposed in all of the Mo–Mo pairs at 5.47 Å and in none at 5.57 Å. The spins form alternating (100) layers, 4.5 Å apart.", "This is the lowest state found from nine collinear starts. The list's distances and energies, per Mo, are from rougher runs with fewer k-points, on the structure relaxed from parallel spins. With the full k-points, and relaxed only where that promised a gain, this state lies 1.4 meV per Mo below parallel spins. Relaxing this order promised next to no gain, so its structure is the one to which the parallel start relaxed. The list leaves out further states, from +0.1 up.", "The electrons with a U may settle in several states, and this is the lowest that a search found in this cell."]}}